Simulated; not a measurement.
{"formula": "LiCuNiF6", "space_group": "P4_2nm", "property": "magnetic ground state among collinear orders", "method": {"name": "r²SCAN+U (U = 2.4 eV on Ni)", "program": "dft", "known_error": "On oxides and halides with a U in our tests, it told rightly whether a magnet has a net moment or is an antiferromagnet in 158 of 184, missed measured ordered moments by 0.3 μB on average, and gave an order to 10 of 11 that really have none. Its competing phases and elements may have used any of our builds. Put on one zero, their energies agreed within 0.13 meV per atom in nine of ten, but about one magnetic run in fifty ended in another state."}, "notes": ["The moments are spins alone, and a site's is that within a sphere whose radius is about 0.4 of its atom's shortest bond.", "A label such as F1 counts that element's sites, in the structure's order."], "caution": "Some of these results are doubtful; see the notes after them.", "values": {"magnetic_order": "ferrimagnetic", "kind_of_order_is_decided_in_this_method": true, "net_moment_μB_per_formula_unit": 0.0, "site_moments_μB": {"Cu": 1.19, "Ni": -1.67, "F1": 0.09, "F2": 0.1, "F3": 0.09}, "list_of_orders": [{"order": "the ground state's order (spins opposed in all of the Cu–Ni pairs at 3.01 Å, all at 3.55 Å and all at 5.93 Å)", "energy_meV_per_magnetic_atom": -64}, {"order": "spins opposed in none of the Cu–Ni pairs at 3.01 Å, all at 3.55 Å and none at 5.93 Å", "energy_meV_per_magnetic_atom": -60}, {"order": "spins opposed in all of the Cu–Ni pairs at 3.01 Å, half at 3.55 Å and all at 5.93 Å", "energy_meV_per_magnetic_atom": -36}, {"order": "spins opposed in all of the Cu–Ni pairs at 3.01 Å, half at 3.55 Å and none at 5.93 Å", "energy_meV_per_magnetic_atom": -36}, {"order": "parallel spins", "energy_meV_per_magnetic_atom": 0}]}, "structure": {"cell": {"a": 4.581, "c": 8.941}, "sites": [["Li", "2a", 0, 0, 0], ["Cu", "2a", 0, 0, 0.3329], ["Ni", "2a", 0, 0, 0.6694], ["F", "4c", 0.1921, 0.1921, 0.4943], ["F", "4c", 0.195, 0.195, 0.1749], ["F", "4c", 0.2068, 0.2068, 0.8318]], "relaxed_in": "r²SCAN+U (U = 2.4 eV on Ni)", "starting_structure": "a calculated one from the Alexandria database"}, "ground_state": {"method": "r²SCAN+U", "program": "dft", "energy_above_hull_meV_per_atom": 0}, "notes_on_the_results": {"notes": ["By their coarse meshes of k-points, the list's energies can be several meV off.", "Spins are opposed in all of the Cu–Ni pairs at 3.01 Å and in all at 3.55 Å.", "This is the lowest state found from 16 collinear starts. The list's distances and energies, per Cu or Ni atom, are from rougher runs with fewer k-points, on the structure relaxed from parallel spins. With the two compared states relaxed and with the full k-points, this state lies 72 meV per Cu or Ni atom below parallel spins. The list leaves out further states, from −34 up.", "The crystal has moments on Cu, which has no U, and in our tests on such compounds the gap in r²SCAN+U was typically a third of HSE06's."]}}